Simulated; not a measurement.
{"formula": "Zn2TeS", "space_group": "Cm", "property": "point defect", "of": {"defect": "S on Zn's site", "site": ["Zn", "2a", 0.2278, 0, 0.748]}, "method": {"name": "r²SCAN supercell at one k-point, searched from several starting structures in PBEsol, corrected for its size, and set against HSE06's band edges", "program": "VASP 6.6.1, with our DFT code for the band edges and the permittivity, and pydefect 0.10.1 for the correction"}, "notes": ["The remaining notes are on the crystal's structure and ground state.", "The gap in r²SCAN is typically 20 to 30% too narrow, by our tests."], "caution": "Some of these results are doubtful; see the notes after them.", "values": {"host_band_gap_eV": 2.1, "stable_charges": [1, 0, -1, -2], "transition_levels": [{"charges": "+1/0", "above_valence_band_eV": 0.22, "below_conduction_band_eV": 1.88}, {"charges": "0/-1", "above_valence_band_eV": 1.12, "below_conduction_band_eV": 0.98}, {"charges": "-1/-2", "above_valence_band_eV": 1.14, "below_conduction_band_eV": 0.97}], "formation_energy_with_fermi_level_at_valence_band_top_eV": {"+2": 2.9, "+1": 2.56, "0": 2.78, "-1": 3.9, "-2": 5.04}, "formation_energy_with_fermi_level_in_mid_gap_eV": 2.78, "growth_for_these_energies": {"favours_the_defect": "most", "chemical_potentials_from_elements_at_0_K_eV": {"S": -0.83, "Zn": -1.14}, "in_equilibrium_with": ["the phases into which the crystal would decompose, in its place", "elemental Te", "solid ZnS from the Materials Project", "solid ZnTe from the Materials Project"]}, "opposite_growth": {"chemical_potentials_from_elements_at_0_K_eV": {"S": -1.96, "Zn": 0.0}, "in_equilibrium_with": ["the phases into which the crystal would decompose, in its place", "elemental Zn", "solid ZnS from the Materials Project"], "adds_to_formation_energy_eV": 2.27}, "unpaired_electrons": {"+1": 1, "0": 0, "-1": 1, "-2": 0}, "capture_of_a_carrier": {"charge_before": -1, "captures": "hole", "zero_phonon_line_eV": 1.12, "relaxation_energy_eV": 0.88, "mean_phonon_energy_meV": null, "huang_rhys_factor": null, "classical_barrier_to_nonradiative_capture_eV": null, "emission_peak_if_radiative_eV": null, "emission_width_at_300_K_eV": null}}, "structure": {"cell": {"a": 13.464, "b": 4.078, "c": 7.037, "beta": 100.39}, "sites": [["Zn", "2a", 0, 0, 0], ["Zn", "2a", 0.2278, 0, 0.748], ["Zn", "2a", 0.4718, 0, 0.4433], ["Zn", "2a", 0.7437, 0, 0.2031], ["Te", "2a", 0.4256, 0, 0.7915], ["Te", "2a", 0.6692, 0, 0.5256], ["S", "2a", 0.1784, 0, 0.0482], ["S", "2a", 0.921, 0, 0.275]], "relaxed_in": "r²SCAN", "starting_structure": "a calculated one from the Alexandria database"}, "ground_state": {"method": "r²SCAN", "program": "our DFT code", "energy_above_hull_meV_per_atom": 50, "magnetic_order": "none"}, "notes_on_the_results": {"notes": ["Charges from +4 to −2 were calculated, in a supercell of 48 atoms whose images lie 10.7 Å apart. There, at one mean-value k-point, away from Γ, VASP relaxed 31 defect structures with PBEsol, and then, with r²SCAN, the best at each charge that the defect held. A relaxation stops, often at its first step in the second functional, once it is predicted to gain under 4 meV more in the first or 8 meV in the second, and that gain is counted. One that runs out of steps may have up to 50 meV left. The size correction (after Kumagai and Oba) uses a static permittivity of 9.8 to 10.2 by axis. Of three sites it is on the one that is lowest at a charge of +4, by 0.39 and 1.03 eV in PBEsol. Its other charges were started only there, and on another site its levels may differ. Of the four sites that Zn has, only three were calculated.", "Aligned by the mean electrostatic potential, HSE06's valence-band top lies 0.29 eV below r²SCAN's, and its conduction-band bottom 0.19 eV above r²SCAN's, whose gap is 1.61 eV with the supercell's settings. These values leave out spin–orbit coupling, which narrows the ground state's gap by 0.10 eV. Unless it is said below, a deep level stays put while those edges move, so its depth changes by that edge's shift.", "At a charge of +1, with one unpaired electron and 83% of the atoms' spin on one Te and one S, it has 2 Te at 2.47 Å and 1 S at 2.88 Å, where Zn had 1 S at 2.33 Å and 3 Te at 2.61 Å (of which 1 Te is now 3.15 Å away), and lies 0.6 Å off the site. At a charge of 0, it has 2 Te at 2.45 Å and 1 S at 2.84 Å, where Zn had 1 S at 2.33 Å and 3 Te at 2.61 Å (of which 1 Te is now 3.46 Å away), and lies 0.9 Å off the site. At a charge of −1, with one unpaired electron and 67% of the atoms' spin on one S and one Te, it has 1 S at 2.08 Å and 1 Zn at 2.34 Å, where Zn had 1 S at 2.33 Å and 3 Te at 2.61 Å (of which 3 Te are now 3.17 to 3.69 Å away), and lies 1.5 Å off the site, and one S atom has moved 0.9 Å away from the defect's site. At a charge of −2, it has 1 S at 2.06 Å and 1 Zn at 2.26 Å, where Zn had 1 S at 2.33 Å and 3 Te at 2.61 Å (of which 3 Te are now 3.18 to 3.75 Å away), and lies 1.7 Å off the site, and one S atom has moved 1.0 Å away from the defect's site.", "At a charge of +2 it or the atoms near it can rearrange, but the best such structure that was found misses being stable by 0.34 eV where it comes nearest: it has 3 Te at 2.53 to 2.60 Å and 1 S at 2.91 Å, where Zn had 1 S at 2.33 Å and 3 Te at 2.61 Å, and lies 0.3 Å off the site.", "These energies put the crystal 50 meV per atom above its competing phases of other formulas, so it is taken as level with them, which narrows the chemical potentials' range or fixes them.", "At a charge of −1 the defect can capture a hole from the valence-band top, which frees 1.12 eV. The atoms then rearrange, by 15.5 amu^½ Å in mass-weighted distance, and give 0.88 eV to phonons, so the emission peaks at 0.24 eV. Of that relaxation, 0.07 eV is the correction for the cell's size, mostly for the ions' polarisation beyond it. The motion and its forces are only those within the cell. An atom moves by 1.5 Å or more, so that distance is too long if a like site lies nearer. By the forces that set off that motion, the phonons' mean energy is 8 meV, and so the Huang–Rhys factor is 114. That makes the band 0.19 eV wide at half its height in the cold, and 0.51 eV at 300 K. The two states' parabolas cross 0.02 eV up, which is the classical barrier to capture without light. Any error in HSE06's gap passes into these energies. One pair of parabolas doesn't describe so long a move, so the phonons' energy, the Huang–Rhys factor and the barrier can't be trusted. By these energies so much of what the capture frees goes to phonons that it would hardly give light, so its peak and width are only for information. In our tests in GaN, this method's emission peaks were 0.15 to 0.9 eV too low.", "No growth is in equilibrium with so unstable a crystal. Its own atoms' chemical potentials are on average 0.05 eV higher than those that are used, and one element's may be many times that, which would shift the formation energies, but not the levels.", "The level (+1/0) lies inside r²SCAN's own valence band, and would leave the gap if it moved with that edge to HSE06's. The charge −1 is stable by only 0.01 eV, which is within this method's error, so it may not be stable at all. Only the nearest neighbours are listed, so longer bonds may be left out."], "on_the_method": {"known_error": "This sort of defect wasn't checked systematically, but donors' levels deeper than 0.1 eV were 0.4 eV from measured ones on average, and anion vacancies' 0.6 eV; formation energies were 0.5 eV off for Schottky and Frenkel pairs, nearly all in halides, and a like calculation of neutral oxygen vacancies was 0.8 eV off."}}, "run_times": {"this_property": ["Our DFT code, r²SCAN single point (8 atoms, 60 k-points): 5 s on 4 vCPUs (Intel Xeon 6975P-C).", "Our DFT code, HSE06 single point with band energies (8 atoms, 64 k-points, bands at 1 k-point): 79 s on 16 vCPUs (AMD EPYC).", "Our DFT code, r²SCAN single point with band energies (8 atoms, 96 k-points, bands at 4 k-points): 18 s on 4 vCPUs (Intel Xeon Platinum 8488C).", "Our DFT code, r²SCAN DFPT Γ-point phonons, permittivity and Born charges with their ground state (8 atoms, 80 k-points, 640-point k-mesh for the density and further k-points of its own for the field's response): 95 s on 16 vCPUs (AMD EPYC).", "pydefect, finite-size charge corrections, 30 runs: 2 to 3 s each on 4 vCPUs (AMD EPYC), summing to 65 s.", "Its runs, timed or not, include those on the perfect crystal, and any on an element, but not those behind its hull of competing phases."]}}